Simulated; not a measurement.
{"formula": "La3Co4Si4", "space_group": "I-43m", "property": "magnetic moments under pressure", "method": {"name": "r²SCAN, from cells of slightly less and more volume with the shape and atoms relaxed, at 0 K", "program": "dft", "known_error": "In our tests of r²SCAN on three strongly magnetic metals, the net moment's fall with pressure was within 12% of the measured one in two of them, but three times too small in YFe₂, and in 29 crystals whose d ln m/d ln V was 1 or more, another meta-GGA found no magnetic order in half, and typically differed by a factor of two in the rest."}, "notes": ["The remaining notes are on the crystal's structure and ground state.", "r²SCAN puts the magnetic metals Cr, Fe and Co too low in energy beside many of their compounds, so one that has been made can seem unstable, most of all where that element is among its competing phases.", "r²SCAN can give a metal moments that are too large, or that the real one lacks, and can choose the wrong order."], "caution": "The crystal's structure or ground state is in some doubt; see the notes after the results.", "values": {"log_moment_slope_with_log_volume": 2.79, "hydrostatic_bulk_modulus_GPa": 104}, "structure": {"cell": {"a": 7.311}, "sites": [["La", "6b", 0, 0.5, 0.5], ["Co", "8c", 0.1308, 0.1308, 0.1308], ["Si", "8c", 0.3143, 0.3143, 0.3143]], "relaxed_in": "r²SCAN", "starting_structure": "a calculated one from the Alexandria database"}, "ground_state": {"method": "r²SCAN", "program": "dft", "energy_above_hull_meV_per_atom": 45, "magnetic_order": "antiferromagnetic"}, "notes_on_the_results": {"notes": ["With 2% less and more volume (steps of 0.02 in ln V), and the shape and atoms relaxed, in the same magnetic order, the pressure changes by +2.17 and −1.98 GPa, which is a bulk modulus of 104 GPa.", "The integral of the spin density's size, which is 0.45 μB per atom, changes by −5.62% when squeezed and by +5.53% when stretched, so d ln m/d ln V is 2.79.", "The remaining notes are on the crystal's structure and ground state.", "Learned potentials relaxed some other structures of this formula and put them higher, and DFT didn't calculate them, so one may still be lower."]}, "run_times": {"this_property": ["r²SCAN relaxation in a fixed cell, 3 runs (22 atoms, 256 k-points, spin-polarised): from 23 s (1 step) to 40 s (3 steps) on 16 vCPUs (AMD EPYC), summing to 1.7 min."]}}